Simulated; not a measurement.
{"formula": "Cu2TaS4", "space_group": "P-42m", "property": "magnetic ground state among collinear orders", "method": {"name": "r²SCAN+rVV10", "program": "dft", "known_error": "On metals with no moment on V to Ni or in an f shell in our tests, it told rightly whether a magnet has a net moment or is an antiferromagnet in 4 of 7, gave moments to 7 of 18 that have no magnetic order, and made weak magnets' moments several times too large. Its competing phases and elements may have used any of our builds. Put on one zero, their energies agreed within 0.13 meV per atom in nine of ten, but about one magnetic run in fifty ended in another state."}, "notes": ["The moments are spins alone, and a site's is that within a sphere whose radius is about 0.4 of its atom's shortest bond.", "The values with spin–orbit coupling rest on a further run, with no atom moved and the spins started along c. All the others leave it out."], "caution": "Some of these results are doubtful; see the notes after them.", "structure": {"cell": {"a": 5.574, "c": 4.801}, "sites": [["Cu", "2e", 0.5, 0, 0], ["Ta", "1a", 0, 0, 0], ["S", "4n", 0.2484, 0.2484, 0.2487]], "relaxed_in": "r²SCAN+rVV10", "starting_structure": "a calculated one from the Alexandria database"}, "values": {"magnetic_order": "ferromagnetic", "kind_of_order_is_decided_in_this_method": false, "net_moment_μB_per_formula_unit": 0.89, "magnetisation_T": 0.07, "site_moments_μB": {"Cu": 0.17, "S": 0.1}, "spin_polarisation_at_fermi_level_percent": -53, "with_spin_orbit": {"sizes_of_spin_moments_μB": {"Cu": 0.17}, "net_spin_moment_μB_per_formula_unit": 0.9}, "without_it_on_the_same_k_points": {"sizes_of_spin_moments_μB": {"Cu": 0.17}, "net_spin_moment_μB_per_formula_unit": 0.91}, "list_of_orders": [{"order": "parallel spins", "energy_meV_per_magnetic_atom": 0}, {"order": "no moments", "energy_meV_per_magnetic_atom": 10.9}]}, "ground_state": {"method": "r²SCAN+rVV10", "program": "dft", "energy_above_hull_meV_per_atom": 108}, "notes_on_the_results": {"notes": ["By their coarse meshes of k-points, the list's energies can be several meV off.", "The polarisation is averaged over about 0.1 eV, and is negative since it favours the minority spin.", "The magnetic order is undecided, since a rougher run with opposed spins, which are slight within the atomic spheres, ended near or below parallel spins and wasn't followed up. The values are for the lowest of the other states. DFT often gives a metal weak moments that the real one lacks, so this one's may not be real.", "No state is clearly lower than this one, of those found from 13 collinear starts. The list's distances and energies, per Cu, are from rougher runs with fewer k-points, on the structure relaxed from parallel spins. With the two compared states relaxed and with the full k-points, the best other state lies 12.5 meV per Cu higher. One rougher run, whose opposed spins are slight within the atomic spheres, ended 0.4 meV per Cu above parallel spins, and isn't counted among the other states. So parallel spins may lead by less or not at all.", "It isn't a half-metal: the majority spin has a gap of 2.12 eV, but the Fermi level lies 0.16 eV below it."]}}